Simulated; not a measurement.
{"formula": "Ag2Cr2O7", "space_group": "P-1", "property": "large polarons", "method": {"name": "r²SCAN, by Fröhlich's model and Feynman's solution of it, from the band masses, the Born charges and the vibrations at Γ", "program": "dft", "known_error": "In our tests on six simple semiconductors and halides, the electrons' coupling lay within 20% of the value that follows from measurements in five (listed by Devreese, arXiv:cond-mat/0004497) and was half of it in CuCl (whose measured phonon we took from memory), and holes, edges of d or f bands and compounds of Pb, Bi or Po weren't tested."}, "notes": ["Masses are in electron masses, at the polar phonons' energy from each band edge, and α is the Fröhlich coupling. The model leaves out short-range forces, which can trap a carrier whatever its α.", "Here k is in the reciprocal vectors of the cell that is given.", "The remaining notes are on the crystal's structure and ground state.", "The gap in r²SCAN is typically 20 to 30% too narrow, by our tests."], "caution": "Some of these results are doubtful; see the notes after them.", "values": {"electron_frohlich_coupling": 4.16, "electron_polaron_binding_meV": 111, "electron_polaron_mass_m_e": 12, "hole_frohlich_coupling": 3.1, "hole_polaron_binding_meV": 82, "hole_polaron_mass_m_e": 4.6, "mean_longitudinal_polar_phonon_meV": 25}, "structure": {"cell": {"a": 6.529, "b": 6.843, "c": 7.091, "alpha": 91.83, "beta": 112.16, "gamma": 94.39}, "sites": [["Ag", "2i", 0.2327, 0.1306, 0.4544], ["Ag", "2i", 0.2549, 0.6505, 0.181], ["Cr", "2i", 0.2555, 0.1594, 0.9809], ["Cr", "2i", 0.3, 0.6559, 0.6852], ["O", "2i", 0.0463, 0.6394, 0.6637], ["O", "2i", 0.1278, 0.3508, -0.0031], ["O", "2i", 0.1666, 0.0674, 0.7485], ["O", "2i", 0.231, 0.0016, 0.1398], ["O", "2i", 0.343, 0.7955, 0.5174], ["O", "2i", 0.3882, 0.4424, 0.6659], ["O", "2i", 0.4609, 0.7566, 0.9358]], "relaxed_in": "r²SCAN", "starting_structure": "a measured one from the Crystallography Open Database"}, "ground_state": {"method": "r²SCAN", "program": "dft", "energy_above_hull_meV_per_atom": 0, "magnetic_order": "none"}, "notes_on_the_results": {"notes": ["ε∞ is 5.91 and ε₀ is 10.1, and 1/ε∞ − 1/ε₀, as a mean over directions, is 0.0706. The longitudinal polar modes that screen most lie between 8 and 121 meV. One mean stands for them only roughly.", "Electrons, at a point near k = (0.11, 0.22, 0.07): the conductivity mass is 4.2, and α uses ⟨√m⟩² = 4.5. Summed over the polar modes, α is 4.16, and with a mean phonon of 25 meV the length √(ħ/2mω) is 5.8 Å. The polaron is bound by 111 meV, and its mass is 12. By direction and band, the masses run from about 2.8 to 11 or more, so one mass stands for them only roughly. So heavy a carrier, with so short a length, may really be a small polaron, which this model doesn't describe.", "Holes, at a point near k = (−0.06, 0.08, 0.36): the conductivity mass is 2.3, and α uses ⟨√m⟩² = 2.5. Summed over the polar modes, α is 3.10, and with a mean phonon of 25 meV the length √(ħ/2mω) is 7.8 Å. The polaron is bound by 81.9 meV, and its mass is 4.6. By direction and band, the masses run from about 1.4 to 5.9 or more, so one mass stands for them only roughly.", "With so narrow a calculated gap, ε∞ and a light band's mass can be far off, and the polarons' values with them."]}, "run_times": {"this_property": ["r²SCAN DFPT Γ-point phonons, permittivity and Born charges with their ground state (22 atoms, 80 k-points, further k-points of its own for the field's response): 2.4 min on 16 vCPUs (AMD EPYC).", "r²SCAN single point with band energies, 4 runs (22 atoms, 36 k-points): from 6 s (bands at 15 k-points) to 51 s (bands at 393 k-points) on 16 vCPUs, summing to 95 s.", "r²SCAN single point with band energies, 3 runs (22 atoms, 36 k-points): from 13 s (bands at 1 k-point) to 19 s (bands at 8 k-points) on 4 vCPUs (AMD EPYC), summing to 47 s.", "Together these used 67 vCPU-minutes."]}}